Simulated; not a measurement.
{"formula": "BaRhP", "space_group": "Cmce", "property": "electric field gradients and quadrupole couplings", "method": {"name": "r²SCAN", "program": "dft", "known_error": "In our tests on 74 crystals, 83 quadrupole couplings of various elements lay typically 10% from the measured ones, and within 25% four times in five, though small ones can be far off."}, "notes": ["The gradients are for atoms at rest. Vzz is the tensor's principal value of largest size. A coupling is the size of eQVzz/h, for the isotope's tabulated quadrupole moment Q (Stone, IAEA, INDC(NDS)-0833, 2021)."], "caution": "Some of these results are doubtful; see the notes after them.", "values": {"sites": {"Ba": {"Vzz_1e21_V_per_m2": -4.06, "asymmetry": 0.27, "Vzz_axis": "along a (towards a neighbouring Ba)", "isotope": "137Ba", "quadrupole_coupling_size_MHz": 23.2, "highest_NQR_line_MHz": 11.7}, "Rh": {"Vzz_1e21_V_per_m2": 12.0, "asymmetry": 0.23}, "P": {"Vzz_1e21_V_per_m2": -5.32, "asymmetry": 0.88}}}, "structure": {"cell": {"a": 9.906, "b": 7.727, "c": 7.714}, "sites": [["Ba", "8d", 0.1864, 0, 0], ["Rh", "8f", 0, 0.1243, 0.3757], ["P", "8f", 0, 0.1701, 0.6707]], "relaxed_in": "r²SCAN", "starting_structure": "a guess, made by putting other elements into another crystal's structure, and relaxing or resizing it with learned potentials"}, "ground_state": {"method": "r²SCAN", "program": "dft", "energy_above_hull_meV_per_atom": 0, "magnetic_order": "none"}, "notes_on_the_results": {"notes": ["At Rh and P, a coarser mesh of k-points may change the gradient by up to a quarter, or by 0.04 × 10²¹ V/m² where it is small.", "Where the asymmetry is near 1, Vzz's sign and axis say little."]}, "run_times": {"this_property": ["r²SCAN single point with electric field gradients, 2 runs (12 atoms): 14 s (700 k-points) and 15 s (300 k-points) on 16 vCPUs (AMD EPYC)."]}}